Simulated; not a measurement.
{"formula": "FeSO4", "space_group": "Cmcm", "property": "phonon spectrum", "method": {"name": "harmonic phonons by finite displacements in r²SCAN+U", "program": "The DFT code for the forces and phonopy 4.13 for the interpolation, with our own scripts for the force constants and sums", "known_error": "In our tests of r²SCAN on magnetic insulators, mostly with a U, the highest optical frequency at Γ, without any longitudinal shift, was typically 1% from the measured one and at worst 35% (17 crystals), and the entropy, which lacks the spins' part, up to 22% too low (4)."}, "notes": ["The force constants are from frozen waves at 10 distinct wavevectors, on a superlattice that is at least 10 Å across.", "The LO–TO splitting is from Born charges and ε∞ found by perturbation theory with PBEsol+U, on the crystal as relaxed in PBEsol+U, with a U of 3.5 eV on Fe, so the longitudinal modes and the highest frequency are less sure than the rest.", "The optical frequencies at Γ are without the shift of the longitudinal modes.", "The sums over the modes are given whether or not the crystal survives to each temperature, and leave out anharmonicity, thermal expansion and the spins' part.", "An instability between the calculated wavevectors could be missed, as could a weak one to a uniform strain.", "The Debye temperature is that of a Debye spectrum with the same mean frequency, and can lie far from the usual one, which rests on the sound waves.", "The dispersion's lines are in the reciprocal axes of the conventional cell, and run from Γ up to the wave that doubles the primitive cell. A point with * is interpolated, which is least sure for the lowest branches, and can make a real mode imaginary. At ζ = 0 the longitudinal modes have their shift for that direction.", "Wavevectors q are in the reciprocal axes of the conventional cell. After ≡ comes the shortest equivalent one.", "The remaining notes are on the crystal's structure and ground state.", "In our tests on oxides, the gap in r²SCAN with a U missed measured ones by 0.5 eV on average, and was about as often too wide as too narrow.", "r²SCAN+U can choose the wrong magnetic order, or give one to a crystal that really has none."], "values": {"has_imaginary_modes": false, "highest_frequency_cm-1": 1237, "optical_frequencies_at_gamma_cm-1": [131, 132, 137, 141, 145, 186, 196, 201, 210, 217, 237, 263, 300, 328, 332, 444, 469, 470, 479, 587, 587, 589, 590, 667, 671, 984, 987, 1009, 1024, 1097, 1115, 1151, 1222], "highest_longitudinal_frequency_at_gamma_cm-1": 1236, "frequencies_at_zone_boundary_cm-1": {"q = (1/2, 1/2, 0)": [83, 114, 115, 124, 137, 169, 174, 178, 189, 197, 202, 214, 236, 237, 251, 285, 307, 320, 450, 456, 478, 487, 583, 591, 593, 601, 657, 682, 978, 982, 1043, 1060, 1114, 1178, 1186, 1197], "q = (1, 0, 0) ≡ (0, 1, 0)": [83, 83, 134, 135, 146, 154, 156, 158, 167, 187, 189, 217, 230, 235, 254, 258, 292, 322, 457, 457, 476, 499, 575, 591, 597, 600, 675, 675, 989, 997, 1017, 1034, 1148, 1166, 1198, 1209], "q = (0, 0, 1/2)": [87, 87, 91, 91, 109, 109, 146, 146, 178, 178, 212, 212, 256, 256, 260, 260, 358, 358, 456, 456, 473, 473, 588, 588, 589, 589, 680, 680, 985, 985, 1016, 1016, 1103, 1103, 1235, 1235], "q = (1, 0, 1/2) ≡ (0, 1, 1/2)": [90, 90, 134, 134, 154, 154, 164, 164, 185, 185, 187, 187, 238, 238, 247, 247, 304, 304, 468, 468, 478, 478, 588, 588, 594, 594, 676, 676, 993, 993, 1026, 1026, 1170, 1170, 1189, 1189], "q = (1/2, 1/2, 1/2)": [101, 101, 126, 126, 151, 151, 174, 174, 197, 197, 206, 206, 239, 239, 260, 260, 312, 312, 453, 453, 486, 486, 587, 587, 593, 593, 673, 673, 979, 979, 1054, 1054, 1124, 1124, 1206, 1206]}, "dispersion_cm-1": {"(ζ, 0, 0)": {"ζ = 0": [0, 0, 0, 132, 136, 137, 141, 145, 186, 201, 210, 217, 237, 263, 286, 300, 328, 332, 444, 469, 470, 479, 587, 589, 590, 593, 667, 671, 984, 987, 1009, 1097, 1115, 1151, 1163, 1222], "ζ = 1/2": [101, 111, 113, 137, 139, 148, 171, 180, 188, 193, 217, 235, 236, 238, 250, 280, 294, 313, 443, 463, 478, 488, 585, 590, 593, 601, 666, 674, 977, 982, 1043, 1073, 1119, 1172, 1186, 1192], "ζ = 1": [83, 83, 134, 135, 146, 154, 156, 158, 167, 187, 189, 217, 230, 235, 254, 258, 292, 322, 457, 457, 476, 499, 575, 591, 597, 600, 675, 675, 989, 997, 1017, 1034, 1148, 1166, 1198, 1209]}, "(0, ζ, 0)": {"ζ = 0": [0, 0, 0, 131, 132, 137, 141, 145, 186, 196, 201, 210, 217, 251, 263, 328, 332, 342, 444, 470, 479, 482, 587, 587, 590, 601, 667, 671, 987, 993, 1009, 1024, 1097, 1151, 1222, 1225], "ζ = 1/2": [59, 66, 110, 134, 134, 140, 147, 149, 175, 188, 191, 213, 237, 245, 262, 284, 317, 330, 456, 461, 474, 492, 580, 590, 595, 603, 662, 681, 990, 995, 1013, 1029, 1119, 1158, 1211, 1223], "ζ = 1": [83, 83, 134, 135, 146, 154, 156, 158, 167, 187, 189, 217, 230, 235, 254, 258, 292, 322, 457, 457, 476, 499, 575, 591, 597, 600, 675, 675, 989, 997, 1017, 1034, 1148, 1166, 1198, 1209]}, "(0, 0, ζ)": {"ζ = 0": [0, 0, 0, 131, 132, 137, 145, 149, 196, 201, 210, 212, 217, 237, 263, 300, 328, 370, 444, 469, 470, 479, 587, 587, 589, 590, 671, 685, 984, 987, 1009, 1024, 1097, 1115, 1222, 1236], "ζ = 1/4*": [45, 49, 60, 118, 129, 131, 133, 159, 177, 191, 201, 229, 230, 244, 264, 282, 342, 367, 447, 465, 470, 477, 587, 587, 589, 590, 674, 684, 985, 986, 1011, 1022, 1098, 1111, 1227, 1237], "ζ = 1/2": [87, 87, 91, 91, 109, 109, 146, 146, 178, 178, 212, 212, 256, 256, 260, 260, 358, 358, 456, 456, 473, 473, 588, 588, 589, 589, 680, 680, 985, 985, 1016, 1016, 1103, 1103, 1235, 1235]}}, "density_of_states": {"bin_width_cm-1": 100, "percent_of_modes": [4, 25, 16, 5, 11, 10, 6, 0, 0, 6, 6, 7, 4]}, "mean_frequency_cm-1": 494, "mean_frequency_by_element_cm-1": {"Fe": 191, "S": 691, "O": 520}, "debye_temperature_of_the_mean_frequency_K": 948, "widest_gap_cm-1": 292, "branch_groups": [{"branches": 18, "range_cm-1": [0, 370], "kinetic_energy_percent": {"O": 57, "Fe": 33, "S": 11}}, {"branches": 4, "range_cm-1": [442, 499], "kinetic_energy_percent": {"O": 97}}, {"branches": 4, "range_cm-1": [575, 605], "kinetic_energy_percent": {"O": 75, "S": 24}}, {"branches": 2, "range_cm-1": [657, 685], "kinetic_energy_percent": {"O": 78, "S": 20}}, {"branches": 2, "range_cm-1": [977, 997], "kinetic_energy_percent": {"O": 91}}, {"branches": 6, "range_cm-1": [1009, 1237], "kinetic_energy_percent": {"O": 59, "S": 41}}], "zero_point_energy_meV_per_atom": 91.9, "vibrational_free_energy_meV_per_atom": {"50 K": 92, "100 K": 90, "200 K": 82, "298 K": 68, "600 K": -7, "1000 K": -158}, "vibrational_entropy_J_per_K_mol_atoms": {"50 K": 1.0, "100 K": 4.2, "200 K": 11.1, "298 K": 16.9, "600 K": 30.2, "1000 K": 41.8}, "isochoric_heat_capacity_J_per_K_mol_atoms": {"50 K": 2.5, "100 K": 7.2, "200 K": 12.8, "298 K": 16.3, "600 K": 21.4, "1000 K": 23.5}, "isochoric_specific_heat_at_298_K_J_per_g_K": 0.643, "mean_on_site_force_constant_N_per_m": {"Fe": 152, "S": 1230, "O": 367}, "rms_displacement_along_one_axis_at_298_K_Å": {"Fe": 0.085, "S": 0.073, "O": 0.096}, "rms_displacement_along_one_axis_at_0_K_Å": {"Fe": 0.044, "S": 0.04, "O": 0.059}, "rms_displacement_by_axis_at_298_K_Å": {"Fe": {"a": 0.091, "b": 0.083, "c": 0.081}, "S": {"a": 0.067, "b": 0.072, "c": 0.08}, "O": {"a": 0.095, "b": 0.097, "c": 0.097}}}, "measured": ["The measured heat capacity is 16.76 J/(K·mol of atoms), at 298 K, from the JANAF tables (assessed by DeKock, Bureau of Mines Information Circular 8910, 1982).", "A measured heat capacity is at constant pressure, and so tends to lie above one at constant volume. It also includes any share of the spins and of the conduction electrons.", "Measured: heat capacity 100.6 J/(mol K) (298.15 K, evaluated compilation).", "Measured: heat capacity 16.77 J/(K·mol of atoms) (298.15 K, evaluated compilation).", "Measured: standard entropy 121 J/(mol K), or 20.2 J/(K·mol of atoms) (298.15 K).", "Measured: standard entropy 121 J/(mol K) (298.15 K)."], "structure": {"cell": {"a": 5.274, "b": 8.015, "c": 6.606}, "sites": [["Fe", "4a", 0, 0, 0], ["S", "4c", 0, 0.349, 0.25], ["O", "8f", 0, 0.2483, 0.0651], ["O", "8g", 0.2312, 0.4571, 0.25]], "relaxed_in": "r²SCAN+U (U = 2.5 eV on Fe)", "starting_structure": "a calculated one from the Materials Project"}, "ground_state": {"method": "r²SCAN+U", "program": "dft", "energy_above_hull_meV_per_atom": 0, "magnetic_order": "antiferromagnetic"}, "notes_on_the_results": {"notes": ["The zone's boundary is listed only where a wave doubles the cell. The softest mode there has 41% of its kinetic energy on Fe, 40% on O and 19% on S, and moves the atoms mostly along b. O moves furthest.", "The forces are those of its calculated antiferromagnetic order at 0 K."]}, "run_times": {"this_property": ["r²SCAN+U single point (24 atoms, 64 k-points, spin-polarised): 31 s on 4 vCPUs (AMD EPYC).", "r²SCAN+U single point, 54 runs (spin-polarised): from 19 s (24 atoms, 64 k-points) to 63 s (48 atoms, 32 k-points) on 16 vCPUs (AMD EPYC), summing to 35 min.", "r²SCAN+U single point, 24 runs (48 atoms, 32 k-points, spin-polarised): 53 to 90 s each on 16 vCPUs (AMD EPYC), summing to 28 min.", "PBEsol+U single point, 4 runs (24 atoms, spin-polarised): from 9 s (24 k-points, light settings) to 41 s (36 k-points) on 4 vCPUs, summing to 72 s.", "PBEsol+U single point (24 atoms, 144 k-points, spin-polarised): 12 s on 16 vCPUs (AMD EPYC).", "PBEsol+U search for the lowest filling of the orbitals, 2 runs (24 atoms, 12 k-points, spin-polarised, light settings): 17 to 22 s each on 4 vCPUs.", "PBEsol+U relaxation (24 atoms, 36 k-points, spin-polarised, 6 steps): 12 s on 16 vCPUs (AMD EPYC).", "PBEsol+U single point with band energies, 2 runs (24 atoms, 144 k-points, spin-polarised): 11 s (bands at 15 k-points) and 33 s (bands at 72 k-points) on 16 vCPUs.", "PBEsol+U DFPT permittivity and Born charges with their ground state (24 atoms, 36 k-points, spin-polarised): 2.4 min on 16 vCPUs (AMD EPYC).", "phonopy, phonon spectrum and thermal properties from given force constants (12 atoms): 3 s on 4 vCPUs (AMD EPYC).", "phonopy, phonon density of states from given force constants (12 atoms): 3 s on 4 vCPUs (AMD EPYC).", "phonopy, phonon dispersion from given force constants (12 atoms): 2 s on 4 vCPUs (AMD EPYC).", "Together these used 18 vCPU-hours."]}}